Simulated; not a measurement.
{"formula": "BaF2", "space_group": "Fm-3m", "property": "point defect", "of": {"defect": "Mn on Ba's site"}, "method": {"name": "r²SCAN supercell at one k-point, searched from several starting structures in PBEsol, relaxed in VASP, given its energies by single points in our DFT code, corrected for its size, and set against HSE06's band edges", "program": "VASP 6.6.1 for the supercells' structures, with our DFT code for their energies, our DFT code for the band edges and the permittivity, and pydefect 0.10.1 for the correction", "known_error": "Twenty-nine levels of Ti to Cu, nearly all in tetrahedral semiconductors, were 0.2 eV from measured ones on average, but both in gaps of over 3.5 eV were 0.8 too high; formation energies were 0.5 eV off for Schottky and Frenkel pairs, nearly all in halides, and a like calculation of neutral oxygen vacancies was 0.8 eV off. All those tests but the oxygen vacancies' had VASP's energies for the supercells, and not our DFT code's. The cells weren't relaxed again in our DFT code, which would usually change the energies only slightly. A capture's relaxation and emission peak are more sensitive to that."}, "notes": ["The remaining notes are on the crystal's structure and ground state.", "The gap of a halide in r²SCAN is typically 25 to 35% too narrow, by our tests."], "structure": {"cell": {"a": 6.194}, "sites": [["Ba", "4a", 0, 0, 0], ["F", "8c", 0.25, 0.25, 0.25]], "relaxed_in": "r²SCAN", "starting_structure": "a measured one from the Crystallography Open Database"}, "values": {"host_band_gap_eV": 8.77, "stable_charges": [3, 2, 1, 0, -1, -2, -3], "transition_levels": [{"charges": "+3/+2", "above_valence_band_eV": 0.16, "below_conduction_band_eV": 8.6}, {"charges": "+2/+1", "above_valence_band_eV": 3.06, "below_conduction_band_eV": 5.7}, {"charges": "+1/0", "above_valence_band_eV": 3.89, "below_conduction_band_eV": 4.87}, {"charges": "0/-1", "above_valence_band_eV": 7.52, "below_conduction_band_eV": 1.25}, {"charges": "-1/-2", "above_valence_band_eV": 7.91, "below_conduction_band_eV": 0.85}, {"charges": "-2/-3", "above_valence_band_eV": 8.73, "below_conduction_band_eV": 0.03}], "formation_energy_with_fermi_level_at_valence_band_top_eV": {"+3": -5.83, "+2": -5.67, "+1": -2.61, "0": 1.28, "-1": 8.8, "-2": 16.71, "-3": 25.44}, "formation_energy_with_fermi_level_in_mid_gap_eV": 1.28, "growth_for_these_energies": {"favours_the_defect": "most", "chemical_potentials_from_elements_at_0_K_eV": {"Mn": 0.0, "Ba": -3.83}, "in_equilibrium_with": ["solid BaMnF₄ from the Materials Project"]}, "unpaired_electrons": {"+3": 2, "+2": 3, "+1": 4, "0": 5, "-1": 4, "-2": 5, "-3": 4}, "capture_of_a_carrier": {"charge_before": 1, "captures": "electron", "zero_phonon_line_eV": 4.87, "relaxation_energy_eV": 2.6, "mean_phonon_energy_meV": 52, "huang_rhys_factor": 49.8, "classical_barrier_to_nonradiative_capture_eV": 0.49, "emission_peak_if_radiative_eV": 2.27, "emission_width_at_300_K_eV": 0.99}}, "ground_state": {"method": "r²SCAN", "program": "our DFT code", "energy_above_hull_meV_per_atom": 0, "magnetic_order": "none"}, "notes_on_the_results": {"notes": ["Charges from +3 to −3 were calculated, in a supercell of 48 atoms whose images lie 10.7 Å apart. There, at one mean-value k-point, away from Γ, VASP relaxed 44 defect structures with PBEsol, and then, with r²SCAN, the best at each charge that the defect held. A relaxation stops, often at its first step in the second functional, once it is predicted to gain under 4 meV more in the first or 8 meV in the second, and that gain is counted. One that runs out of steps may have up to 50 meV left. The size correction (after Kumagai and Oba) uses a static permittivity of 7.7.", "Aligned by the mean electrostatic potential, HSE06's valence-band top lies 1.02 eV below r²SCAN's, and its conduction-band bottom 0.39 eV above r²SCAN's, whose gap is 7.35 eV with the supercell's settings. Unless it is said below, a deep level stays put while those edges move, so its depth changes by that edge's shift.", "The formation energies and levels are from single points in our DFT code with r²SCAN, at the same k-point, on the structures that VASP relaxed: the perfect cell's and the defect's at charges of +3, +2, +1, 0, −1, −2 and −3. The elements' energies are our DFT code's too, as the chemical potentials are. The structures, the spins, the orbitals that decide which states count and the relaxation that follows a capture are VASP's. So are r²SCAN's own gap and band edges above, and the energy by which the perfect crystal traps a carrier, which therefore compares only roughly with the energies here.", "At a charge of +3, with two unpaired electrons and 77% of the atoms' spin on one Mn, it has 6 F at 1.79 to 1.85 Å, where Ba had 8 F at 2.68 Å (of which 2 F are now 3.34 Å away), and lies 0.5 Å off the site, and 4 F atoms have moved 0.9 to 1.2 Å off their sites. At a charge of +2, with three unpaired electrons and 95% of the atoms' spin on one Mn, it has 6 F at 1.80 to 1.86 Å, where Ba had 8 F at 2.68 Å (of which 2 F are now 3.56 Å away), and lies 0.6 Å off the site, and 2 F atoms have moved 1.2 to 1.3 Å towards the defect's site. At a charge of +1, with four unpaired electrons and 96% of the atoms' spin on one Mn, it has 5 F at 1.79 to 1.98 Å, where Ba had 8 F at 2.68 Å (of which 3 F are now 3.21 to 3.28 Å away), and lies 0.5 Å off the site, and one F atom has moved 1.4 Å towards the defect's site. At a charge of 0, with five unpaired electrons and 97% of the atoms' spin on one Mn, it has 5 F at 2.13 to 2.33 Å, where Ba had 8 F at 2.68 Å (of which 3 F are now 2.98 Å away), and one F atom has moved 0.7 Å towards the defect's site. At a charge of −1, with four unpaired electrons and 96% of the atoms' spin on one Mn, it has 4 F at 2.08 Å, where Ba had 8 F at 2.68 Å (of which 4 F are now 3.92 Å away), and lies 1.3 Å off the site.", "At a charge of +1 the defect can capture an electron from the conduction-band bottom, which frees 4.87 eV. The atoms then move, by 5.2 amu^½ Å in mass-weighted distance, and give 2.60 eV to phonons, so the emission peaks at 2.27 eV. Of that relaxation, 0.66 eV is the correction for the cell's size, mostly for the ions' polarisation beyond it. The motion and its forces are only those within the cell. By the forces that set off that motion, the phonons' mean energy is 52 meV, and so the Huang–Rhys factor is 50. That makes the band 0.87 eV wide at half its height in the cold, and 0.99 eV at 300 K. The two states' parabolas cross 0.49 eV up, which is the classical barrier to capture without light. Any error in HSE06's gap passes into these energies. Stiff modes rule the phonons' mean energy, so the Huang–Rhys factor is a lower bound. This isn't the light of a transition within Mn's own d or f shells, which wasn't calculated. In our tests in GaN, this method's emission peaks were 0.15 to 0.9 eV too low.", "At a charge of +3 at least one starting structure didn't settle, or rearranged the whole cell, and is left out. Where Mn has a partly filled d or f shell, its levels are less sure, since r²SCAN misplaces such a shell. That near the valence-band top, and at so high a charge, (+3/+2) may not lie in the gap at all, given the error of the correction for the cell's size. That near the conduction-band bottom, and at so high a charge, (−2/−3) may not lie in the gap at all, given the error of the correction for the cell's size.", "F₂ is taken as no richer than at 1000 K and 1 bar, and all else is at 0 K. With the Fermi level less than 2.84 eV above the valence-band top, or less than 0.41 eV below the conduction-band bottom, its energy is below zero, so it would form until it had pushed the Fermi level back.", "The size correction reaches 2.1 eV, so the energy at a charge of +3 and −3 is less sure. The level (+3/+2) lies inside r²SCAN's own valence band, and would leave the gap if it moved with that edge to HSE06's. The level (−2/−3) lies inside r²SCAN's own conduction band, and would leave the gap if it moved with that edge to HSE06's. By this method, the last hole at a charge of +3 is bound hardly more deeply, if at all, than one that traps itself in the perfect crystal, which gains 1.61 eV with its self-interaction avoided. So it may belong or pass to the host, and that charge may not be stable. Its structure at a charge of −2 and −3 isn't described here, and may differ by bonds that are broken or made. Only the nearest neighbours are listed, so longer bonds may be left out. HSE06 often makes so wide a gap too narrow, by a few tenths of an eV or, in the widest, by over 2 eV, so levels may lie further from one edge or both than is given, and one just inside the true gap may be missed. The edges' error also passes into the formation energies of charged states, and of those with a shallow or localised carrier."]}, "run_times": {"this_property": ["Our DFT code, r²SCAN single point, 9 runs: from 4 s (3 atoms, 6×6×6 k-mesh) to 54 s (48 atoms, 1 k-point, spin-polarised, charged cell) on 4 vCPUs, summing to 4.8 min.", "Our DFT code, HSE06 single point with band energies (3 atoms, 5×5×5 k-mesh, bands at 2 k-points): 8 s on 16 vCPUs (AMD EPYC).", "Our DFT code, r²SCAN single point with band energies (3 atoms, 7×7×7 k-mesh, bands at 4 k-points): 4 s on 4 vCPUs (AMD EPYC).", "Our DFT code, r²SCAN DFPT Γ-point phonons, permittivity and Born charges with their ground state (3 atoms, 6×6×6 k-mesh, further k-points of its own for the field's response): 9 s on 4 vCPUs (AMD EPYC).", "pydefect, finite-size charge corrections, 44 runs: 2 to 3 s each on 4 vCPUs, summing to 97 s.", "Its runs, timed or not, include those on the perfect crystal, and any on an element, but not those behind its hull of competing phases."]}}